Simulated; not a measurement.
{"formula": "Zr5Os4Ag", "space_group": "P4/mmm", "property": "pair of antisites", "of": {"defect": "Ag and Os on each other's sites", "charge": 0}, "method": {"name": "r²SCAN supercell, relaxed in a fixed cell", "program": "dft", "known_error": "It wasn't checked against measurement; in our tests larger cells changed it by up to 0.52 eV, and may change it by more where the two atoms aren't neighbours or leave their sites."}, "notes": ["Two nearby atoms of unlike elements, from among Ag, Os and Zr, were exchanged in a supercell of 90 atoms that repeats every 9.8 Å, and all atoms were relaxed in the fixed cell.", "An element's sites are numbered in the order in which the structure lists them.", "The values leave out spin–orbit coupling."], "values": {"energy_to_exchange_two_nearby_atoms_eV": 0.46}, "structure": {"cell": {"a": 3.258, "c": 17.035}, "sites": [["Zr", "1a", 0, 0, 0], ["Zr", "2g", 0, 0, 0.1931], ["Zr", "2g", 0, 0, 0.3868], ["Os", "2h", 0.5, 0.5, 0.0967], ["Os", "2h", 0.5, 0.5, 0.2914], ["Ag", "1d", 0.5, 0.5, 0.5]], "relaxed_in": "r²SCAN", "starting_structure": "a calculated one from the Alexandria database"}, "ground_state": {"method": "r²SCAN", "program": "dft", "energy_above_hull_meV_per_atom": 25, "magnetic_order": "none"}, "notes_on_the_results": {"notes": ["The cheapest pair is Ag–Os2 (3.55 Å), whose exchange takes 0.46 eV.", "The mean distance to the atoms that were nearest to each site goes from 3.09 to 3.06 Å with Os on Ag's site (8 Zr and 4 Ag, which end at 2.90 to 3.33 Å) and from 2.83 to 2.88 Å with Ag on Os2's site (8 Zr).", "A learned potential (PET-OMat) gave DFT its first guesses, and found no other low minimum by pushing the atoms around this pair, leaving aside any in which it goes back. Also relaxed: Ag–Os1 (6.87 Å), 0.26 eV higher; Ag–Os1 (7.60 Å), 0.45 eV higher. That comparison is only on the relaxation's coarser k-points. Further pairs were relaxed only with that potential, which puts Ag–Zr3 (3.00 Å), Os2–Zr3 (2.82 Å), Ag–Zr2 (5.71 Å) and 5 more higher, though it can misrank them."]}, "run_times": {"this_property": ["The learned potential PET-OMat, relaxations of a supercell with an antisite pair (90 atoms, 11 defect positions): 23 s on 16 vCPUs (Intel Xeon).", "r²SCAN relaxation in a fixed cell, 4 runs (90 atoms, 18 k-points, 4 steps): 62 s to 3.4 min each on 16 vCPUs, summing to 6.6 min.", "r²SCAN single point, 7 runs (90 atoms): from 99 s to 6.0 min (both of those: 18 k-points, spin-polarised) on 16 vCPUs, summing to 20 min.", "r²SCAN single point, 2 runs (10 atoms): 24 s (162 k-points) and 66 s (900 k-points) on 4 vCPUs (Intel Xeon).", "Together these used 7.2 vCPU-hours.", "Its runs, timed or not, include those on the perfect crystal."]}}